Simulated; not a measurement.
{"material": "amorphous Ge₂₃Sb₆Se₄₇S₂₄", "nominal_atomic_percent": {"Ge": 23.0, "S": 24.0, "Sb": 6.0, "Se": 47.0}, "how_its_cells_were_made": "A learned potential (a NEP) cooled 6 melts of about 100 atoms (starting temperature 1200 K) at 0.7 K/ps, under 0.3 GPa, and another, PET-MAD, annealed them. VASP, in r²SCAN+rVV10 without spin, then relaxed each glass's atoms and volume at 0 K. The melts were cooled under a load, which was chosen to bring six trial glasses near their measured densities. So fast a quench leaves more disorder than a real glass has, and the composition may really crystallise or unmix.", "cell": "Number 4 of 6. One cell's values scatter about the glass's.", "atoms_in_the_cell": {"Ge": 23, "S": 24, "Sb": 6, "Se": 47}, "structure": {"method": "A learned potential's quench, last relaxed in r²SCAN+rVV10 by our DFT code.", "cubic_cell_side_angstrom": 14.42, "positions_angstrom": {"Ge": [[6.23, 1.92, 9.2], [2.57, 1.37, 12.99], [4.2, 4.4, 11.11], [7.34, 3.91, 2.62], [1.75, 12.9, 12.3], [2.97, 5.13, 7.75], [10.75, 4.35, 3.51], [4.47, 7.64, 9.83], [12.2, 14.3, 7.26], [8.49, 13.03, 1.75], [13.76, 3.79, 3.72], [5.93, 6.4, 1.86], [10.94, 10.63, 1.32], [10.46, 7.29, 10.55], [2.08, 9.63, 11.4], [0.3, 0.44, 4.96], [3.58, 8.0, 2.35], [7.69, 9.3, 10.45], [5.3, 13.51, 3.79], [4.44, 14.08, 7.11], [1.88, 10.0, 14.25], [2.07, 5.92, 5.05], [10.98, 13.56, 13.91]], "S": [[7.0, 11.63, 0.78], [11.18, 11.37, 13.65], [8.47, 7.44, 9.5], [10.05, 6.46, 3.55], [4.66, 0.73, 5.16], [11.6, 9.16, 10.82], [6.14, 12.67, 7.36], [2.6, 12.94, 7.21], [0.89, 2.2, 3.68], [5.56, 9.59, 9.75], [1.23, 6.38, 7.07], [3.75, 6.0, 1.37], [1.87, 9.35, 1.96], [13.5, 12.5, 7.48], [10.43, 12.31, 2.66], [4.19, 1.37, 8.58], [0.62, 8.78, 12.87], [4.64, 11.43, 4.11], [9.06, 0.07, 0.16], [1.45, 11.61, 10.53], [6.21, 3.73, 10.53], [4.26, 13.92, 1.83], [9.11, 2.81, 3.37], [12.72, 14.23, 0.75]], "Sb": [[11.01, 10.97, 9.16], [13.64, 1.57, 13.8], [11.27, 7.31, 1.58], [4.7, 10.86, 6.53], [13.39, 11.64, 5.14], [9.41, 1.39, 9.12]], "Se": [[9.9, 6.6, 12.79], [12.69, 1.79, 8.62], [11.18, 14.41, 11.69], [7.62, 13.97, 3.72], [12.77, 9.43, 2.18], [11.65, 5.51, 9.45], [3.27, 3.59, 13.14], [12.5, 12.76, 10.71], [10.02, 4.26, 12.37], [12.36, 3.87, 1.78], [1.32, 0.72, 7.1], [12.33, 0.34, 4.94], [0.95, 12.87, 3.9], [6.69, 9.1, 6.21], [9.94, 10.45, 5.31], [3.91, 13.93, 12.43], [7.71, 2.45, 7.45], [12.14, 4.28, 11.42], [6.45, 5.57, 4.03], [0.5, 9.68, 5.98], [7.99, 9.17, 12.8], [14.36, 2.86, 7.34], [5.58, 0.96, 0.86], [0.51, 5.82, 3.3], [3.87, 10.04, 12.93], [5.77, 8.76, 1.85], [5.0, 6.33, 7.94], [7.57, 5.23, 0.61], [7.44, 0.31, 10.42], [0.63, 0.57, 11.62], [3.22, 3.94, 5.72], [8.5, 11.39, 9.74], [12.0, 7.6, 6.81], [2.25, 8.36, 9.44], [7.53, 11.55, 13.05], [2.3, 4.09, 9.75], [12.12, 3.92, 5.41], [0.99, 12.19, 0.01], [7.95, 9.58, 4.32], [13.58, 9.05, 7.8], [9.28, 8.96, 1.34], [5.29, 2.76, 2.38], [9.94, 13.71, 7.65], [1.47, 1.38, 0.67], [4.7, 6.59, 11.93], [9.99, 8.81, 7.01], [3.5, 7.79, 4.7]]}}, "density": {"method": "The volume that VASP's r²SCAN+rVV10 gave after the learned potential's quench.", "known_error": "It was about 4% under the measured density in 32 chalcogenide glasses and films.", "g_per_cm3": 3.81}, "thermal_conductivity": {"method": "Calculated by the harmonic theory of Allen and Feldman, in r²SCAN+rVV10 without spin, by our plane-wave PAW DFT code. That relaxed the cell's atoms again at its volume, to 0.003 eV/Å, and found its force constants by perturbation theory, at 300 eV and Γ. They were interpolated to 4×4×4 wavevectors, with the long-ranged forces of the Born charges. A mode's diffusivity sums its couplings to the others by the heat flux, and we gave that sum's delta function a Gaussian's standard deviation of 0.46 meV, which is four spacings of the lower half of the modes. The modes have Bose–Einstein statistics, and the structure is frozen at every temperature. Anharmonicity, the long free paths of sound waves, any electrons' heat and a film's interfaces are left out.", "known_error": "It usually reads low, and it failed its check on changes. For about 35 chalcogenide glasses and films at room temperature, it gave a median of about 0.75 of the measured value, and 0.6 to 1.15 for eight in ten. Most bulk selenides read about 0.7, as did Ge₂Sb₂Te₅, the best-measured film, while one laboratory's films and two Te-rich glasses mostly read high. It followed the changes among bulk Ge–Ga–Se glasses, but among like tellurides it did worse than assuming none. Other temperatures are unchecked, and many such glasses soften or crystallise below 600 K.", "at_300_k_w_per_m_k": 0.128, "along_x_y_and_z_at_300_k_w_per_m_k": [0.132, 0.134, 0.118], "by_temperature_w_per_m_k": {"100 K": 0.113, "150 K": 0.121, "200 K": 0.125, "250 K": 0.127, "300 K": 0.128, "400 K": 0.129, "500 K": 0.13, "600 K": 0.13}}, "dielectric_response": {"method": "Perturbation theory in r²SCAN+rVV10 by our DFT code, on one shifted k-point, with the ions' part from the harmonic modes at Γ. One soft mode can dominate that part in a cell.", "known_error": "These weren't checked against measurements, and defect levels in a quenched cell's gap can inflate them. In 99 chalcogenide cells the electronic constant was a median 6% above that of a method in VASP, and the static one 9%.", "electronic_dielectric_constant": 6.0, "static_dielectric_constant": 9.97, "mean_born_charges_e": {"Ge": 2.49, "S": -1.5, "Sb": 2.69, "Se": -0.79}}, "run_times": ["r²SCAN+rVV10 relaxation, perturbation theory with a field and Allen–Feldman sums in our DFT code (100 atoms): 877 s on 16 vCPUs (AMD EPYC)."]}